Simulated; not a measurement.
{"formula": "CuGeSiP3", "space_group": "Cm", "property": "effective masses", "method": {"name": "HSE06 with spin–orbit coupling and without phonons, as the bare bands' conductivity masses, averaged over each edge's carriers at 300 K", "program": "dft"}, "notes": ["Coordinates of k are in the reciprocal axes of the conventional cell."], "caution": "Some of these results are doubtful; see the notes after them.", "structure": {"cell": {"a": 12.36, "b": 3.731, "c": 5.319, "beta": 115.37}, "sites": [["Cu", "2a", 0, 0, 0], ["Ge", "2a", 0.3353, 0, 0.3242], ["Si", "2a", 0.6615, 0, 0.6481], ["P", "2a", 0.161, 0, 0.9026], ["P", "2a", 0.503, 0, 0.2409], ["P", "2a", 0.8333, 0, 0.5939]], "relaxed_in": "r²SCAN", "starting_structure": "a calculated one from the Open Quantum Materials Database"}, "values": {"electron_mass_mₑ": 0.31, "electron_mass_in_the_lightest_direction_mₑ": 0.15, "electron_mass_in_the_heaviest_direction_mₑ": 2.0, "electron_density_of_states_mass_mₑ": 0.67, "effective_density_of_conduction_states_at_300_K_per_cm3": 1.4e+19, "hole_mass_mₑ": 0.44, "hole_mass_in_the_lightest_direction_mₑ": 0.18, "hole_mass_in_the_heaviest_direction_mₑ": 6.4, "hole_density_of_states_mass_mₑ": 1.1, "effective_density_of_valence_states_at_300_K_per_cm3": 2.8e+19}, "ground_state": {"method": "r²SCAN", "program": "dft", "energy_above_hull_meV_per_atom": 7, "magnetic_order": "none"}, "notes_on_the_results": {"notes": ["Electrons at 300 K, from the DFT code's levels in HSE06, with spin–orbit coupling. The sums are on a k-mesh of 33,408 points, which is filled where there are carriers. HSE06's levels were found at 703 distinct points, and give a gap of 0.37 eV. The electrons lie in two valleys near k = (1.28, 0, −0.32). Another minimum is 0.14 eV further from the gap, in two valleys near k = (1, 0.34, 0). At the edge the first two levels, usually one band's two spins, lie 0.01 eV apart. The density-of-states mass allows for that, and the distance to the next band is taken from their mean.", "Over all their valleys, the conductivity mass is 0.15 mₑ along b, 0.39 at 10° from a and 1.99 at 10° from the normal to the ab plane, with a harmonic mean of 0.31. The density-of-states mass is 0.67 mₑ, and so the complexity factor is 3.2, which is that mass over the conductivity mass's harmonic mean in all three directions, both unrounded, to the power 3/2. Among the calculated states within 0.1 eV of the edge and the valleys within 0.2 eV, the next band lies at least 0.28 eV higher at the same wavevector.", "HSE06 can misplace one valley against another by 0.1 eV. The assured values, the least that are left with any one moved that far, though none beyond 0.2 eV is moved towards the edge, are 0.67 mₑ for the density-of-states mass and 3.2 for the complexity factor. With such a move either way, of the farther valleys too, or with none, the conductivity mass is estimated at 0.15 to 0.16 mₑ in whichever direction is then lightest, and 1.18 to 2.02 in the heaviest.", "The least direct gap is only 0.43 eV. Light masses often go nearly as that gap, and then share HSE06's error in it. Their mean at 300 K can be well above the mass at the edge itself.", "Holes at 300 K, from the DFT code's levels in HSE06, with spin–orbit coupling. The sums are on a k-mesh of 11,232 points, which is filled where there are carriers. HSE06's levels were found at 226 distinct points, and give a gap of 0.37 eV. The holes lie in one valley at the zone-boundary point k = (1, 0, 0).", "Over all their valleys, the conductivity mass is 0.18 mₑ along b, 0.81 along c and 6.37 normal to the bc plane, with a harmonic mean of 0.44. The density-of-states mass is 1.08 mₑ, and so the complexity factor is 3.9, which is that mass over the conductivity mass's harmonic mean in all three directions, both unrounded, to the power 3/2. Among the calculated states within 0.1 eV of the edge, the next band lies at least 0.78 eV lower at the same wavevector.", "The remaining notes are on the crystal's structure and ground state.", "The ground state's bands, in r²SCAN, touch or overlap only slightly, and that functional can close a real gap."], "on_the_method": {"known_error": "We have no test on so narrow a gap, and in our tests on 15 crystals without moments and with gaps over 1 eV, HSE06's electron masses were typically 10% from the measured ones, while holes' are less sure."}}, "run_times": {"this_property": ["HSE06 single point with band energies, 4 runs (6 atoms, 135 k-points): from 47 s (bands at 5 k-points) to 80 s (bands at 10 k-points) on 16 vCPUs, summing to 4.6 min.", "r²SCAN single point with band energies, 2 runs (6 atoms, 48 k-points, bands at 131 k-points): 9 to 10 s each on 4 vCPUs (AMD EPYC).", "HSE06+SOC single point with band energies, 40 runs (6 atoms, 72 k-points): from 1.8 min (bands at 3 k-points) to 17 min (bands at 36 k-points) on 16 vCPUs, summing to 5.9 h.", "Together these used 96 vCPU-hours."]}}